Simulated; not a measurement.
{"formula": "KCrSn2Br8", "space_group": "P-1", "property": "Bader charges", "method": {"name": "r²SCAN+U+rVV10 (U = 1 eV on Cr), with Bader's analysis of the density", "program": "our DFT code", "known_error": "In our tests on over 100 crystals, our DFT code's and VASP's mean charges of an element differed by 0.01 e in the median, and by about 0.3 e at most, in perchlorates, where our DFT code's match a calculation with all the electrons."}, "notes": ["Sites are numbered by element in the order of the structure's list, and are given only where an element's atoms differ by 0.05 e or more.", "A Bader charge is not an oxidation state: in a salt it's usually smaller, and in an alloy it also counts how the atoms share the space.", "Our own script averages the atoms' charges, and gives any maximum of the density on a bond between two like atoms of a non-metal or metalloid to those atoms.", "The values leave out spin–orbit coupling.", "The remaining notes are on the crystal's structure and ground state.", "In our tests on five chlorides and bromides, the gap in r²SCAN with a U was up to 1.5 eV too narrow.", "r²SCAN+U+rVV10 can choose the wrong magnetic order, or give one to a crystal that really has none."], "caution": "The crystal's structure or ground state is in some doubt; see the notes after the results.", "structure": {"cell": {"a": 6.917, "b": 6.878, "c": 8.496, "alpha": 89.8, "beta": 109.22, "gamma": 99.6}, "sites": [["K", "1a", 0, 0, 0], ["Cr", "1b", 0, 0, 0.5], ["Sn", "2i", 0.6551, 0.5451, 0.2729], ["Br", "2i", 0.1043, 0.7126, 0.3895], ["Br", "2i", 0.2218, 0.2239, 0.3674], ["Br", "2i", 0.2536, 0.5487, 1.0068], ["Br", "2i", 0.3151, 0.04, 0.7681]], "relaxed_in": "r²SCAN+U+rVV10 (U = 1 eV on Cr)", "starting_structure": "a calculated one from the Alexandria database"}, "values": {"mean_charges_e": {"K": 0.87, "Cr": 1.48, "Sn": 1.2, "Br": -0.6}, "charges_of_unlike_sites_e": {"Br1": -0.57, "Br2": -0.62, "Br3": -0.61, "Br4": -0.58}, "mean_basin_volumes_Å3": {"K": 23.2, "Cr": 10.2, "Sn": 25.6, "Br": 36.2}}, "ground_state": {"method": "r²SCAN+U+rVV10", "program": "our DFT code", "energy_above_hull_meV_per_atom": 48, "magnetic_order": "ferromagnetic", "kind_of_order_is_decided_in_this_method": false}, "notes_on_the_results": {"notes": ["The remaining notes are on the crystal's structure and ground state.", "The crystal's relaxation moved far from the starting structure.", "The crystal's strongest bonds, judged by their lengths, formed layers before its relaxation, and now form a three-dimensional network.", "The magnetic order is undecided, since the lowest states are too close to rank with confidence.", "The gap depends on the order: in r²SCAN+U+rVV10 and on the same k-points, another state, with opposed spins and no net moment, has a gap that is 0.11 eV wider."]}, "run_times": {"this_property": ["Our DFT code, r²SCAN+U+rVV10 single point with Bader charges (12 atoms, 120 k-points, spin-polarised): 54 s on 16 vCPUs (Intel Xeon)."]}}